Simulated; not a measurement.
{"formula": "CsEuPSe4", "space_group": "P2_1/m", "property": "band gap and magnetic moments under pressure", "method": {"name": "r²SCAN+rVV10, from cells of slightly less and more volume with the shape and atoms relaxed, at 0 K", "program": "dft", "known_error": "In our tests of r²SCAN on nine mostly stiff crystals without moments, the gap's dE/d ln V was on average 1.0 eV from the measured one and its dE/dP 7 meV per GPa, though a soft crystal's error per GPa can be many times that, and those tests say nothing of a magnet's slopes."}, "notes": ["The remaining notes are on the crystal's structure and ground state.", "r²SCAN can make the volume of a compound of divalent Eu 5% too small.", "r²SCAN puts europium's filled 4f states too high, so the real gap may be much wider than r²SCAN's.", "r²SCAN+rVV10 can choose the wrong magnetic order, or give one to a crystal that really has none."], "caution": "The crystal's structure or ground state is in some doubt; see the notes after the results.", "values": {"gap_slope_with_pressure_meV_per_GPa": -60.7, "gap_slope_with_log_volume_eV": 1.0, "least_direct_gap_slope_with_log_volume_eV": 1.0, "log_moment_slope_with_log_volume": 0.0, "hydrostatic_bulk_modulus_GPa": 16.5}, "structure": {"cell": {"a": 6.601, "b": 7.06, "c": 9.856, "beta": 110.82}, "sites": [["Cs", "2e", 0.2116, 0.25, 0.422], ["Eu", "2e", 0.2795, 0.25, 0.9608], ["P", "2e", 0.6815, 0.25, 0.812], ["Se", "2e", 0.8744, 0.25, 0.0471], ["Se", "2e", 0.8841, 0.25, 0.6772], ["Se", "4f", 0.4691, 0.5033, 0.7709]], "relaxed_in": "r²SCAN+rVV10", "starting_structure": "a calculated one from the Open Quantum Materials Database"}, "ground_state": {"method": "r²SCAN+rVV10", "program": "dft", "energy_above_hull_meV_per_atom": 0, "band_gap_eV": 0.09, "magnetic_order": "antiferromagnetic", "kind_of_order_is_decided_in_this_method": false}, "notes_on_the_results": {"notes": ["With 1% less and more volume (steps of 0.01 in ln V), and the shape and atoms relaxed, in the same magnetic order, the pressure changes by +0.17 and −0.16 GPa, which is a bulk modulus of 16.5 GPa. Each 1% of volume changes a by 0.64%, b by 0.16% and c by −0.03%, and the angles too.", "The r²SCAN+rVV10 gap changes by −9 meV when squeezed and by +11 meV when stretched, so dE/d ln V is 1.00 eV and dE/dP is −60.7 meV per GPa.", "The gap stays direct, so the least direct gap has nearly the same slope.", "The integral of the spin density's size, which is 1.02 μB per atom, changes by 0.00% when squeezed and by 0.00% when stretched, so d ln m/d ln V is 0.00.", "The remaining notes are on the crystal's structure and ground state.", "The magnetic order is undecided, since the lowest states are too close to rank with confidence."]}, "run_times": {"this_property": ["r²SCAN+rVV10 relaxation in a fixed cell, 9 runs (28 atoms, 120 k-points, spin-polarised): from 62 s (1 step) to 16 min (5 steps) on 16 vCPUs, summing to 42 min.", "r²SCAN+rVV10 single point with band energies, 3 runs (28 atoms, 120 k-points, spin-polarised): from 2.0 min (bands at 111 k-points) to 3.3 min (bands at 108 k-points) on 16 vCPUs, summing to 8.2 min.", "Together these used 13 vCPU-hours."]}}